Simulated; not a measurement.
{"film": "amorphous In–W oxide (In:W = 14:1)", "defect": "a proton", "series": "Protons in whole cells of amorphous oxides, from film to film", "method": "Plane-wave PAW DFT in our DFT code, at the one k-point (¼, ¼, ¼) and at the film's own fixed lattice. r²SCAN found the structures, with the middle of a smooth cutoff at 330 eV in the searches and then at 540 eV. HSE06, DD-PBE0 and HISS are single points at those structures, at 510 eV. DD-PBE0 has 1/ε∞ = 0.24 of exact exchange, by the film's calculated ε∞, and HISS is a double range-separated hybrid. An even number of electrons was relaxed without spin, and then tested for a lower magnetic state in r²SCAN, but in the hybrids' single points only where W has about a fifth or more of r²SCAN's highest filled level. \"HSE06, relaxed\" has each structure converged again in HSE06. The search alone was at the k-point (½, ½, ½). A site is named by the metals about its O in the perfect film. The proton was relaxed from three starts on every O, and from more on the lower ones, with no anneal of the film. The hydride was relaxed in holes throughout the cell, and again about the lowest. No search was made for single electrons on one or two W ions, which r²SCAN may not hold. A minimum or a hop wasn't kept if its atoms that move over 0.5 Å are 20 or more, and form a chain across the cell, and so join their own images. A glass can relax for good when it's disturbed. So at low or limiting minima the defect was undone and the film relaxed, and any gain of over 0.05 eV was added back there, and at each minimum that is nearer to that film than to the first. That test can miss a gain, so a low site may still owe some of its depth to one. It can also find a gain that a form hadn't taken, which puts that form too high. At −1, H was also searched throughout the cell as a hydroxyl beside two electrons that metals trap, mostly by drawing two metals together as the O between them made way, or by making room for a lone pair on any Sn, Sb or Ge. That search was at (¼, ¼, ¼), and passed over any form whose undoing left the glass itself lower. Each such form has its own correction for images. It had no hops, so how fast it arises is unknown. The table's energies are r²SCAN single points at 540 eV on the search's structures. An O's lowest minimum may also be one that the search for hops came upon, and the low sites were searched hardest. The cell's lowest were relaxed again at 540 eV. A formation energy has the Fermi level at the same method's conduction edge, with the atoms at rest, counts O from ½O₂ and H from ½H₂, and has Kumagai and Oba's correction for a charge's images, as the mean over the cell's converged structures at that charge. The level is the Fermi level at which the lowest forms that were found at the two charges tie, wherever they lie in the cell. It's counted from that edge, so one in the gap is negative. Lengths, charges and harmonic wavenumbers are r²SCAN's. A metal counts as bonded to O and to H within 2.65 and 2.45 Å for In and 2.55 and 2.25 Å for W. A bond to O is broken or made if it passes that by 0.15 Å on both sides.", "film's_making": "The film is modelled by 6 cubic and periodic cells of 156 atoms, with no surface and no hydrogen of their own. They're fully oxidised (In at +3, W at +6), so no cation dopes them, and they have no carriers. A learned potential cooled each from a melt, at 30 K/ps from 1,900 to 700 K, at no pressure. Its cations began mixed at random, and cells so small can't show whether they would separate. 1 more of this film's cells was dropped for beginning to crystallise. r²SCAN relaxed the cells to zero pressure, though a cube keeps a shear stress, mostly of 1 to 2 GPa, and aged them: it put a vacancy (neutral, and +2) or a proton at each O, or a hydride beside each metal atom, relaxed, undid that and relaxed again, and kept forms that were over 0.04 eV lower with no O–O or metal–metal bond. A wider search can still find lower ones. A sputtered or ALD film isn't made so, and its structure may differ.", "known_errors": "The following tests are of the same methods in amorphous In–Ga–Zn oxides, and not in this film. In six cells of different compositions, r²SCAN's search for the proton went on with more starts at every O and about 70% more hops, which lowered the lowest site in one, by 0.06 eV. An anneal by a learned potential, of 32 ps at up to 900 K, then led to a deeper site in two, by 0.12 and 0.18 eV (9 and 15% of the long-range barrier), or in all six, by up to 0.5, if changes that span the cell count. None of those cells was of lowered density. Some of a site's depth in a hybrid may be a gain of the film's that r²SCAN lacks. The remaining tests were of defects at single sites in such films. Forms in five compositions were relaxed again in cells eight times as large, in r²SCAN at the lower cutoff and with no new search. Some bare vacancies then gave their electrons to the band, and fell by 0.4 to 1.5 eV (30% of r²SCAN's gap or more), so the small cell can hold forms that a film wouldn't. They were all three neutral ones whose filled level lay within 0.3 eV of the conduction edge, three of 13 from there to 0.7, and seven of nine at +1 within 0.6, but none of 13 deeper forms. With electrons kept at the defect, 39 levels moved by 0.05 eV (root mean square; 4% of that gap), and 81 formation energies by 0.06, but 20 others, in which more than five atoms move over 0.5 Å, by 0.18 (15%). At the same structures, 16 r²SCAN levels differed in VASP by 0.04 eV, and 40 formation energies by 0.07 (root mean squares; 3 and 5% of the gap). From each method's conduction edge, 29 levels lay on average 0.57 eV higher in r²SCAN than in the RPA with G₀W₀'s edge, and 0.40 higher in HSE06 (19 and 14% of G₀W₀'s gap). DD-PBE0's and HISS's differed from the RPA's by 2 and 5% of it (root mean squares), though their gaps are 17% wider. Those tests were made before the hydroxyl was searched at −1. With about twice the starts its energy stayed within 0.05 eV at 17 of 24 sites, fell at six, by up to 0.3 eV (about 25% of r²SCAN's gap), and rose at one, by 0.4. A site then also starts from the whole cell's other minima, which lowered about one in eight, by a median of 0.3 eV and up to 1.2. Others may be missed by as much. In cells eight times as large, 20 forms with two electrons trapped beside one H were relaxed again too. Five of the nine whose filled level lay over r²SCAN's conduction edge or within 0.3 eV of it gave them to the band, but none of 11 deeper ones. With their electrons kept, their levels moved by 0.05 eV (root mean square; 3% of r²SCAN's gap). With the hydroxyl, 13 r²SCAN levels differed in VASP by 0.02 eV (2% of the gap), and 11 lay on average 0.57 eV over the RPA's, HSE06's 0.36 over, DD-PBE0's 0.04 under and HISS's 0.06 over (19, 12, 1 and 2% of G₀W₀'s gap). The correction for images puts its whole charge at the H, which by a model of two point charges lowers its level by about 0.02 eV.", "lab_check": "Nothing that this method gives for defects in this film has been checked against measurements. Against six measured amorphous oxides with Sn or Mg, HSE06's gaps were on average 31% too narrow, and HISS's and DD-PBE0's 12 and 15% off (root mean squares). What follows is of the same method in oxides of In, Ga and Zn alone. We found no measured thermodynamic level or formation energy of this defect in an amorphous film, so those and their trends with composition are unchecked. r²SCAN and HSE06 make H a shallow donor in crystalline ZnO, In₂O₃ and β-Ga₂O₃, as H or muonium is observed to be, while DD-PBE0 and HISS put its (+1/−1) level 0.3 eV under β-Ga₂O₃'s conduction edge. In dense amorphous InGaZnO₄ each method makes the lowest H⁺ stabler than the lowest H⁻ up to the conduction edge, in all eight cells, and in HSE06 no neutral atom was stable at any of 58 sites, as measured carriers and muons imply. A hydroxyl beside two trapped electrons, which was searched after that check, is stabler than the cell's lowest H⁺ at the edge in one of them in DD-PBE0 and HISS, and in none in r²SCAN or HSE06. With no bar set, H⁻'s filled level there (at the 50 or so sites where it stood out from the valence band) was on average 27% shallower in HSE06 than a measured state that grows with H but may be OH's, and 3 to 6% deeper in HISS and DD-PBE0. Five of hydrogen's harmonic wavenumbers in crystalline ZnO and In₂O₃ were 5.3% from measured ones in r²SCAN (root mean square, with the stretches' anharmonicity taken out), which just misses our bar of 5%. HSE06's gap of amorphous InGaZnO₄ is 21% under measured ones, and DD-PBE0's and HISS's are 8 to 9% over.", "cell": {"name": "cell 1", "atoms": "In56 W4 O96", "side_Å": 12.72, "film's_density_g/cm³": 7.04, "defects_per_cm³": "5e+20"}, "table_in_r²SCAN": {"columns": "the O and its metals; and at its lowest minimum, H's distances to that O and to the next in Å, the furthest move of an atom of the film in Å, and the energy. Energies are in eV, over the table's lowest.", "rows": ["60 In4 0.974 2.21 0.5 1.43", "61 In4 1.014 1.55 1.1 1.07", "62 In4 1.031 1.42 0.9 1.15", "63 In3 0.974 2.04 0.5 0.95", "64 In4 1.033 1.49 0.4 1.44", "65 In3W 1.034 1.44 1.4 1.35", "66 In4 0.998 1.77 0.4 1.03", "67 In5 0.983 1.91 1.3 0.73", "68 In4 1.004 1.68 0.3 1.07", "69 In4 0.994 1.65 0.5 1.04", "70 In3 0.995 1.80 0.3 0.37", "71 In4 1.036 1.47 1.0 1.10", "72 In2W 0.971 2.39 0.3 0.95", "73 In4 0.981 1.87 0.5 1.60", "74 In4 0.978 1.85 0.7 0.12", "75 In4 1.022 1.41 0.4 0.88", "76 In3 0.992 1.68 0.4 0.69", "77 In2W 0.974 2.10 0.4 1.41", "78 In4 0.976 2.30 0.5 0.82", "79 In4 1.015 1.63 0.9 0.79", "80 In3 1.019 1.65 0.9 0.82", "81 In4 1.006 1.57 0.5 0.78", "82 In3 1.002 1.79 0.7 1.09", "83 In4 0.985 1.86 0.7 1.28", "84 In4 1.016 1.47 0.3 1.38", "85 In4 0.969 2.31 0.3 1.17", "86 InW 0.990 1.91 0.4 0.89", "87 In3 0.995 1.76 0.4 0.39", "88 In3 1.043 1.43 0.3 0.51", "89 In4 0.972 2.10 0.7 0.75", "90 In3W 1.033 1.49 0.8 1.09", "91 InW 0.983 1.78 0.7 0.62", "92 InW 0.993 1.76 0.3 0.38", "94 InW 0.965 2.35 0.2 0.05", "95 In4 0.980 1.89 1.2 1.09", "96 In4 0.981 1.85 0.3 1.14", "97 In4 1.008 1.64 0.7 1.48", "98 In4 1.033 1.59 0.8 0.41", "99 In3W 1.005 1.53 0.5 1.11", "100 In4 0.975 2.59 0.6 0.76", "101 In4 0.972 2.42 0.3 1.30", "102 In4 1.017 1.52 0.5 1.28", "103 In4 1.010 1.60 0.6 1.09", "104 In3 0.981 2.00 0.3 0.83", "105 In3 0.990 1.80 0.3 0.45", "107 W3 0.976 1.91 0.5 1.52", "108 In2W 0.976 2.35 0.2 0.99", "109 In3 0.994 1.75 1.3 0.00", "110 In3 0.984 1.93 0.6 0.53", "111 In4 0.976 1.84 0.3 1.36", "112 In3 0.974 2.16 0.3 0.27", "113 In4 1.029 1.57 0.3 1.81", "114 In4 1.013 1.58 0.3 1.42", "115 In4 0.984 2.12 1.2 1.38", "116 In4 0.973 2.21 0.6 1.36", "117 In4 1.007 1.57 0.6 0.84", "118 In3 0.972 2.48 0.2 0.61", "119 In5 0.971 2.61 0.7 1.14", "120 In4 1.030 1.47 0.4 1.26", "121 In3 0.994 1.80 0.6 0.19", "122 In4 0.984 1.83 0.4 0.84", "124 In4 1.003 1.66 0.6 0.82", "125 In4 0.980 1.82 0.5 1.59", "126 In4 0.978 1.89 0.7 1.45", "127 In4 0.969 2.36 1.3 0.71", "128 In2W 1.009 1.69 0.6 1.29", "129 In4 1.027 1.58 0.5 1.22", "130 In4 1.001 1.54 0.4 0.95", "131 In2W 0.970 2.07 0.2 0.39", "132 In4 0.981 1.95 0.5 0.47", "133 In4 0.978 2.04 0.3 1.63", "134 In4 1.010 1.62 0.3 1.07", "135 In4 0.977 2.27 0.9 0.86", "136 In4 0.977 1.87 0.4 0.86", "137 In3 0.971 2.11 0.3 1.20", "138 In3 0.982 2.07 0.4 0.99", "139 In3 0.981 1.84 0.3 0.96", "140 In4 1.033 1.54 0.7 1.24", "141 In4 0.986 2.10 0.7 1.09", "142 InW2 1.018 1.62 0.4 1.48", "143 In4 1.024 1.51 1.1 0.38", "144 In4 0.969 2.17 0.3 0.77", "145 InW 1.025 1.59 0.4 1.75", "146 In4 1.019 1.46 0.4 0.47", "147 In4 0.997 1.71 1.3 0.74", "148 In4 0.979 1.98 0.8 0.79", "149 In3 0.969 2.10 0.2 0.75", "150 In4 0.994 1.70 0.4 0.98", "151 In2W 0.996 1.56 0.3 0.81", "152 In2W 1.008 1.60 0.8 0.85", "153 In3 0.993 1.59 0.7 0.17", "154 In4 0.973 2.26 0.4 1.46", "155 In4 0.986 1.96 0.6 1.68"], "mean_eV": 0.96, "standard_deviation_eV": 0.41, "mean_by_metals_eV": {"In3": "0.62 at 19 sites", "InW": "0.74 at 5 sites", "In2W": "0.95 at 7 sites", "In4": "1.07 at 55 sites", "In3W": "1.18 at 3 sites"}}, "O_on_which_no_minimum_was_kept": {"InW": 2, "In2W": 1}, "cell's_gap_eV": {"r²SCAN": 1.28, "HSE06": 2.22, "DD-PBE0": 2.82, "HISS": 3.15, "HSE06, relaxed": 2.28}, "lowest_at_charge_+1": [{"site": "O 109 (In3)", "its_metals_in_the_perfect_film_(and_how_many_O_each_has)": "In at 1.99 Å (5 O), In at 2.08 Å (6 O), In at 2.09 Å (6 O)", "hydrogen_is": "a hydroxyl", "hydrogen": [{"nearest_O_Å": 0.994, "next_O_Å": 1.76, "between_those_O_Å": 2.71, "nearest_O's_metals": "In at 2.24 Å (6 O), In at 2.27 Å (6 O), In at 2.28 Å (5 O)", "Bader_charge_e": 0.63}], "H's_wavenumbers_cm⁻¹": [3177, 1101, 908], "film's_change": {"furthest_move": "In by 1.34 Å", "move_over_0.5_Å": "4 In and 11 O", "bonds_broken": "9 In–O and 1 W–O", "bonds_made": "11 In–O"}, "atoms_within_3.5_Å_xyz": "H 0.00 0.00 0.00; O -0.45 -0.77 -0.44; O 0.23 1.35 1.10; O 1.55 -1.36 1.52; O -0.37 1.75 -1.88; In -0.51 -2.28 1.25; In -2.00 0.20 -1.73; In 1.18 2.64 -0.31; In -1.64 1.64 1.82; O -1.57 -0.84 2.37; In 0.09 -2.16 -2.16; O -2.64 1.65 -0.14; In 1.91 0.91 2.35; O 2.80 1.48 0.54", "formation_energy_eV": {"r²SCAN": -1.58, "HSE06": -1.55, "DD-PBE0": -1.27, "HISS": -1.33, "HSE06, relaxed": -1.51}}, {"site": "O 94 (InW)", "its_metals_in_the_perfect_film_(and_how_many_O_each_has)": "W at 1.83 Å (6 O), In at 2.16 Å (5 O)", "hydrogen_is": "a hydroxyl", "hydrogen": [{"nearest_O_Å": 0.965, "next_O_Å": 2.35, "between_those_O_Å": 2.7, "nearest_O's_metals": "W at 2.08 Å (6 O), In at 2.21 Å (5 O)", "Bader_charge_e": 0.59}], "H's_wavenumbers_cm⁻¹": [3770, 946, 548], "film's_change": {"furthest_move": "O by 0.16 Å"}, "atoms_within_3.5_Å_xyz": "H 0.00 0.00 0.00; O 0.95 -0.12 -0.06; O -0.12 1.53 1.79; O -0.23 -2.06 -1.42; In 1.89 1.42 1.22; W 1.67 -1.93 -0.81; O -2.80 -1.13 0.60; O -0.85 1.07 -2.78; O -1.12 -1.40 2.63; O 0.59 -3.04 0.82; In -0.53 -1.01 -3.14; O 2.99 -1.48 0.31; In -1.68 2.75 1.02; O 1.66 -1.27 2.69", "formation_energy_eV": {"r²SCAN": -1.53, "HSE06": -1.45, "DD-PBE0": -1.17, "HISS": -1.15, "HSE06, relaxed": -1.43}}, {"site": "O 74 (In4)", "its_metals_in_the_perfect_film_(and_how_many_O_each_has)": "In at 2.16 Å (6 O), In at 2.23 Å (6 O), In at 2.29 Å (5 O), In at 2.30 Å (6 O)", "hydrogen_is": "a hydroxyl", "hydrogen": [{"nearest_O_Å": 0.978, "next_O_Å": 1.85, "between_those_O_Å": 2.8, "nearest_O's_metals": "In at 2.20 Å (6 O), In at 2.29 Å (6 O), In at 2.34 Å (6 O)", "Bader_charge_e": 0.62}], "H's_wavenumbers_cm⁻¹": [3473, 880, 838], "film's_change": {"furthest_move": "O by 0.69 Å", "move_over_0.5_Å": "4 O and 1 In", "bonds_broken": "3 In–O and 1 W–O", "bonds_made": "3 In–O"}, "atoms_within_3.5_Å_xyz": "H 0.00 0.00 0.00; O 0.72 -0.56 0.34; O -1.67 0.67 -0.43; O -1.27 0.43 2.30; In -0.20 -2.55 1.04; W -2.57 0.30 1.04; O 0.16 2.54 -1.19; In 2.54 -1.29 -0.65; O -2.17 -1.66 1.05; In 1.96 2.19 -0.24; In 1.74 -0.18 2.42; In -1.81 0.44 -2.67; O 2.79 0.63 -1.67; O 2.38 1.69 1.68; O 0.31 -1.69 3.02", "formation_energy_eV": {"r²SCAN": -1.46, "HSE06": -1.52, "DD-PBE0": -1.23, "HISS": -1.4, "HSE06, relaxed": -1.49}}], "lowest_H⁻_at_charge_−1,_from_157_starts": [{"hydrogen_is": "H on metal", "hydrogen": [{"nearest_O_Å": 2.6, "its_metals": "In at 1.96 Å (5 O), In at 1.99 Å (5 O)", "Bader_charge_e": -0.48}], "H's_wavenumbers_cm⁻¹": [1335, 789, 607], "film's_change": {"furthest_move": "O by 0.58 Å", "move_over_0.5_Å": "1 O", "bonds_broken": "1 In–O", "bonds_made": "1 In–O"}, "atoms_within_3.5_Å_xyz": "H 0.00 0.00 0.00; In -1.25 1.48 0.33; In 1.00 -1.70 0.31; O 1.54 -1.23 -1.69; O -1.56 1.00 -1.87; O -2.25 -0.10 1.40; In -0.33 -0.56 -2.67; O 0.85 -1.31 2.31; O 2.36 1.53 -0.13; O 0.04 1.71 2.31; O -0.61 -2.96 0.40; In -0.73 -0.15 3.07; O -0.12 3.17 -0.54; In -2.38 -2.17 0.93", "formation_energy_eV": {"r²SCAN": 1.15, "HSE06": 1.16, "DD-PBE0": 0.87, "HISS": 0.86, "HSE06, relaxed": 1.12}}, {"hydrogen_is": "H on metal", "hydrogen": [{"nearest_O_Å": 2.786, "its_metals": "In at 1.79 Å (5 O)", "Bader_charge_e": -0.42}], "H's_wavenumbers_cm⁻¹": [1508, 614, 552], "film's_change": {"furthest_move": "O by 1.57 Å", "move_over_0.5_Å": "3 O", "bonds_broken": "4 In–O", "bonds_made": "2 In–O"}, "atoms_within_3.5_Å_xyz": "H 0.00 0.00 0.00; In -1.55 0.89 0.10; In 1.95 -0.71 -1.60; O 0.10 -1.77 -2.15; In -1.00 -2.57 -0.43; O -2.48 -1.22 0.46; O 2.12 -1.90 0.13; O -1.00 2.29 -1.45; O 1.04 -0.08 2.91; O 2.91 0.78 0.73; O 0.01 2.83 1.36; O 2.05 1.32 -2.10; O -2.19 1.02 2.22; O -2.85 0.27 -1.75; In 1.74 2.01 2.22; In 2.71 -1.03 1.92", "formation_energy_eV": {"r²SCAN": 1.37, "HSE06": 1.36, "DD-PBE0": 1.07, "HISS": 1.05, "HSE06, relaxed": 1.33}}], "level_(+1/−1)_with_H⁻_alone_at_−1,_from_the_conduction_edge_eV": {"r²SCAN": 1.36, "HSE06": 1.36, "DD-PBE0": 1.07, "HISS": 1.13, "HSE06, relaxed": 1.32}, "methods_agree_on_its_sign": true, "lowest_hydroxyls_beside_two_trapped_electrons_at_charge_−1,_from_309_starts": [{"hydrogen_is": "a hydroxyl", "hydrogen": [{"nearest_O_Å": 1.014, "next_O_Å": 1.59, "between_those_O_Å": 2.6, "nearest_O's_metals": "In at 2.16 Å (6 O), In at 2.27 Å (5 O), In at 2.37 Å (6 O)", "Bader_charge_e": 0.61}], "trapped_electrons": {"of_the_highest_filled_level": "In with 5 O has 16% (and gains 0.49 e), In with 4 O has 16% (and gains 0.53 e)", "closest_of_those_metals": "In–In at 2.83 Å, against 3.24 in the perfect film"}, "H's_wavenumbers_cm⁻¹": [2742, 1232, 1094], "film's_change": {"furthest_move": "O by 2.84 Å", "move_over_0.5_Å": "2 O", "bonds_broken": "3 In–O", "bonds_made": "3 In–O and 1 W–O"}, "atoms_within_3.5_Å_xyz": "H 0.00 0.00 0.00; O -0.83 -0.59 0.03; O 1.41 0.74 0.11; In 0.25 -2.45 0.75; O 0.74 -2.06 -1.37; In -2.43 0.79 0.48; O -1.11 2.42 -0.30; In 2.51 -0.66 -1.07; In -1.16 -1.27 -2.22; In 1.27 1.15 2.33; O -0.86 0.96 2.68; In 1.27 2.83 -0.56; O -2.63 0.34 -1.74; In -1.34 1.95 -2.38; O -0.19 0.41 -3.36; O 2.74 -1.95 0.73", "formation_energy_eV": {"r²SCAN": 0.56, "HSE06": 0.46, "DD-PBE0": 0.17, "HISS": 0.3, "HSE06, relaxed": 0.42}, "notes": ["The film doesn't go back once this form is undone, but in r²SCAN stays 1.46 eV over where it began, which could hide a gain of its own."]}, {"hydrogen_is": "a hydroxyl", "hydrogen": [{"nearest_O_Å": 0.995, "next_O_Å": 1.81, "between_those_O_Å": 2.8, "nearest_O's_metals": "In at 2.15 Å (6 O), In at 2.29 Å (5 O), In at 2.35 Å (5 O)", "Bader_charge_e": 0.61}], "trapped_electrons": {"of_the_highest_filled_level": "In with 3 O has 24% (and gains 0.80 e), In with 5 O has 11% (and gains 0.33 e)", "closest_of_those_metals": "In–In at 2.77 Å, against 5.18 in the perfect film"}, "H's_wavenumbers_cm⁻¹": [3148, 1064, 996], "film's_change": {"furthest_move": "In by 2.32 Å", "move_over_0.5_Å": "7 In and 10 O", "bonds_broken": "11 In–O", "bonds_made": "9 In–O"}, "atoms_within_3.5_Å_xyz": "H 0.00 0.00 0.00; O -0.88 0.42 0.19; O 1.68 -0.53 -0.41; O -0.57 -0.87 -2.31; In -1.54 0.96 -1.94; In -0.67 2.34 1.13; In -1.93 -0.95 1.79; In 2.65 0.76 0.95; O 1.42 2.45 0.75; O -0.72 2.86 -1.13; In 1.84 -0.42 -2.59; O -2.89 -1.40 -0.13; O -0.17 1.22 3.01; In 0.52 -1.94 2.62; In 1.94 -2.70 -0.27; O 2.24 -0.64 2.53; In -1.81 -2.56 -1.52", "formation_energy_eV": {"r²SCAN": 0.63, "HSE06": 0.39, "DD-PBE0": 0.1, "HISS": 0.01, "HSE06, relaxed": 0.34}, "notes": ["The film doesn't go back once this form is undone, but in r²SCAN stays 0.36 eV over where it began, which could hide a gain of its own."]}, {"hydrogen_is": "a hydroxyl", "hydrogen": [{"nearest_O_Å": 0.976, "next_O_Å": 1.99, "between_those_O_Å": 2.93, "nearest_O's_metals": "In at 2.09 Å (6 O), In at 2.24 Å (5 O)", "Bader_charge_e": 0.62}], "trapped_electrons": {"of_the_highest_filled_level": "In with 5 O has 17% (and gains 0.54 e), In with 5 O has 16% (and gains 0.42 e)", "closest_of_those_metals": "In–In at 2.80 Å, against 3.36 in the perfect film"}, "H's_wavenumbers_cm⁻¹": [3532, 885, 465], "film's_change": {"furthest_move": "O by 1.37 Å", "move_over_0.5_Å": "2 O", "bonds_broken": "4 In–O", "bonds_made": "1 In–O"}, "atoms_within_3.5_Å_xyz": "H 0.00 0.00 0.00; O -0.93 -0.19 -0.21; O 1.97 0.16 -0.20; O -0.13 -0.89 2.49; In -1.38 -1.99 -1.17; O 0.89 -1.91 -1.69; O 0.95 1.94 1.82; In -2.90 0.52 0.57; O 1.54 -2.58 0.72; O 0.13 1.46 -2.80; W 2.70 -1.43 -0.82; In 0.45 -0.63 -3.19; O -2.42 2.10 -0.76; O -1.67 -0.49 -2.84; In -0.64 3.11 1.05; O -1.72 1.74 2.31; W 1.27 -1.98 2.51", "formation_energy_eV": {"r²SCAN": 0.72, "HSE06": 0.61, "DD-PBE0": 0.33, "HISS": 0.48, "HSE06, relaxed": 0.55}, "notes": ["Here, in r²SCAN, the highest filled level lies over the conduction edge or within 0.3 eV of it, so in a larger cell the band may take its electrons."]}], "that_level_with_the_lower_of_H⁻_and_a_hydroxyl_beside_two_trapped_electrons_eV": {"r²SCAN": 1.07, "HSE06": 0.97, "DD-PBE0": 0.69, "HISS": 0.71, "HSE06, relaxed": 0.93}, "methods_agree_on_that_one's_sign": true, "notes": ["The defect was undone at 30 minima of charge +1, and the film gained under 0.05 eV at each."], "run_times": ["rough r²SCAN relaxations of a search, in our DFT code, 159 runs (156 to 157 atoms): 66 to 2,893 s each on 4 vCPUs (AMD EPYC, AMD EPYC 9755, Intel Xeon).", "r²SCAN single points at the search's sites, with the search for lower states, in our DFT code, 4 runs (157 atoms): 103 to 124 s each on one H100.", "r²SCAN relaxation and single point, in our DFT code, 16 runs (156 to 157 atoms): 235 to 709 s each on 8 vCPUs (AMD EPYC, AMD EPYC 9755, Intel Xeon).", "single points in HSE06, DD-PBE0, HISS, with the search for lower states, in our DFT code, 24 runs (157 atoms): 41 to 67 s each on one H100.", "HSE06 relaxation and single point, in our DFT code, 13 runs (157 atoms): 23 to 47 s each on one H100.", "single points in HSE06, DD-PBE0, HISS, with the search for lower states, in our DFT code (156 atoms): 1,553 s on 16 vCPUs (AMD EPYC 9755).", "HSE06 relaxation and single point, in our DFT code (156 atoms): 890 s on 16 vCPUs (AMD EPYC 9755).", "single points in r²SCAN, HSE06, DD-PBE0, HISS, with the search for lower states, in our DFT code (156 atoms): 4,052 s on 32 vCPUs (Intel Xeon).", "single points in HSE06, with the search for lower states, in our DFT code (156 atoms): 36 s on one H100.", "the whole cell's rough r²SCAN force constants, by finite differences, in our DFT code, 18 runs (157 atoms): 114 to 188 s each on one H100.", "r²SCAN saddle search and single point, in our DFT code, 11 runs (157 atoms): 363 to 710 s each on 8 vCPUs (Intel Xeon).", "HSE06 saddle search and single point, in our DFT code, 10 runs (157 atoms): 30 to 56 s each on one H100.", "the molecule H₂ in each method, in our DFT code (2 atoms): 312 s on 8 vCPUs (Intel Xeon).", "r²SCAN force constants by finite differences, in our DFT code, 12 runs (157 atoms): 208 to 975 s each on 8 vCPUs (AMD EPYC, AMD EPYC 9755, Intel Xeon)."]}